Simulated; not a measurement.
{"material": "amorphous As₁₅Si₉Te₅₆S₂₀", "family": "selector and phase-change alloys", "design": {"base": "Te", "second": "Si", "second_percent": 9, "third": "As", "third_percent": 15, "fourth": "S", "fourth_percent": 20}, "nominal_atomic_percent": {"As": 15.0, "S": 20.0, "Si": 9.0, "Te": 56.0}, "method": "One cell of this glass, which learned potentials quenched from the melt and DFT then relaxed. One cell's values scatter about the glass's. The melts were cooled under a load, which was chosen to bring six trial glasses near their measured densities. So fast a quench leaves more disorder than a real glass has, and the composition may really crystallise or unmix. The cells were relaxed in r²SCAN+rVV10 at one k-point, without spin, first by VASP and then more tightly by our DFT code, which moved this cell's atoms by up to 1.47 Å. The density, the neighbours, the spectrum and HSE06's levels are our DFT code's, of the cells as it left them. The moduli, the formation energy and any dielectric constant are VASP's, of the cells as VASP had left them. A cell counts as relaxed if no force is over 0.15 eV/Å. A learned potential proposes how the ions follow a strain or a field, and directions in which it slides are pinned. That can leave one cell's modulus a fifth too high. The moduli are Voigt's averages, an upper bound. Neighbours are counted within 0.4 Å of the sum of their covalent radii but not across four-membered rings, and their means are over the atoms. The mean bond length averages each kind of bond's median. The formation energy is from the elements' crystals and molecules, whose runs had their own cutoff and k-meshes, with no correction. The electrons' responses are plain r²SCAN's. The spectrum is our DFT code's, of independent electrons on a 2×2×2 mesh, with the empty bands raised by HSE06's shift. Tauc's line is fitted where α is 100,000 to 400,000 per cm. The index is at 1550 nm, from that spectrum alone. The index leaves out the defects' absorption, below the Tauc gap or under 0.25 eV in r²SCAN. From that cut up to the foot of the range of Tauc's fit, or to 0.2 eV above the cut if that is higher, ε₂ is capped by a curve of Tauc's form, (1 − cut/E)², which is scaled to meet the spectrum there, so that ε₂ falls to zero with no step. That shape is a choice. The cut, and the share of ε₂ that the cap keeps, are the whole glass's. A nearly gapless cell's index can be a fifth from the others'. In plain r²SCAN this cell's gap is 0.75 eV at Γ, but 0.66 eV on the spectrum's mesh, so a gap at Γ overstates its band gap.", "check_against_measurements": {"summary": "Against measurements on chalcogenide films and glasses, this method's mean error, and its root-mean-square error in a change, were: density 3% low and 4% (32 cases, and 1 with no value); Young's modulus 14% low and 20% (32 cases); index 7% high and 11% (18 cases); dielectric constant κ 4% high and 24% (8 cases, and 2 with no value); Tauc gap 22% low and 29% (27 cases). Over amorphous materials of all sorts, they were 1% high and 2% for 50 bond lengths, and 1% high and 13% for 53 coordination numbers. Between like materials the Tauc gap did no better than predicting no change. There were too few cases to judge dielectric constant κ. No formation energy or thermal conductivity was compared. The check didn't have the cap on the spectrum, or our DFT code's relaxation, spectra and levels, so the errors with those are untested.", "properties": {"density": {"bar": "met", "least_change_taken_as_resolved": "10%"}, "Young's modulus": {"bar": "missed, with an error in a change of 20%, against a bar of 13% and 44% for predicting no change", "least_change_taken_as_resolved": "22%"}, "refractive index": {"bar": "missed, with an error in a change of 11%, against a bar of 3.5% and 22% for predicting no change", "least_change_taken_as_resolved": "13%"}, "mean bond length": {"bar": "missed, with an error in a change of 2.7% among films, against a bar of 2% and 22% for predicting no change", "least_change_taken_as_resolved": "4%"}, "mean coordination number": {"bar": "missed, with an error in a change of 13% (15% among films), against a bar of 10% and 69% for predicting no change", "least_change_taken_as_resolved": "17%"}}, "failed": {"Tauc gap, between like materials": "an error in a change of 29%, against a bar of 9% and 24% for predicting no change"}}, "atoms_in_the_cell": {"As": 14, "S": 20, "Si": 9, "Te": 55}, "density_g_per_cm3": 4.596, "youngs_modulus_gpa": null, "mean_coordination": 2.429, "mean_bond_length_angstrom": 2.533, "formation_energy_ev_per_atom": -0.079, "refractive_index": 3.405, "tauc_gap_ev": 0.986, "bulk_modulus_gpa": null, "shear_modulus_gpa": null, "hse06_gap_between_levels_at_gamma_ev": 1.054, "failures": ["It gave no response to a field. As VASP had left it, its gap in r²SCAN is under 0.25 eV, which is too narrow for a finite field."], "structure_from_the_learned_potential": {"cubic_cell_side_angstrom": 14.632, "positions_angstrom": {"As": [[12.789, 7.403, 8.28], [13.151, 11.807, 14.041], [9.626, 10.239, 2.755], [7.577, 7.885, 1.918], [5.402, 3.103, 3.446], [1.504, 8.925, 2.089], [12.783, 11.428, 10.235], [11.561, 1.636, 10.481], [4.156, 6.052, 9.709], [7.389, 1.705, 2.942], [1.856, 5.661, 0.094], [6.203, 8.294, 7.71], [2.979, 1.083, 5.517], [10.072, 7.794, 2.432]], "S": [[10.909, 14.548, 9.151], [11.402, 11.033, 3.869], [0.898, 12.076, 6.624], [12.342, 13.12, 1.09], [12.319, 13.452, 6.233], [3.683, 13.422, 8.255], [6.051, 7.324, 9.755], [7.851, 6.861, 7.02], [12.497, 9.99, 0.639], [11.946, 2.334, 5.877], [4.819, 12.449, 11.494], [14.615, 11.35, 3.252], [4.045, 10.02, 9.483], [11.054, 0.439, 3.392], [10.114, 6.97, 4.526], [1.419, 12.227, 10.228], [14.599, 0.367, 4.544], [9.1, 0.236, 6.11], [0.355, 0.289, 8.099], [6.819, 6.657, 3.666]], "Si": [[3.518, 12.049, 9.878], [1.566, 13.194, 8.333], [8.16, 7.6, 5.055], [9.306, 0.906, 8.135], [10.141, 1.711, 4.897], [12.511, 0.489, 4.925], [14.39, 13.825, 6.344], [12.78, 11.368, 2.295], [5.494, 10.451, 11.03]], "Te": [[4.993, 3.919, 8.326], [14.401, 2.797, 12.711], [2.06, 3.348, 6.425], [12.425, 9.39, 6.616], [3.731, 12.975, 3.215], [8.036, 10.122, 4.88], [4.964, 5.324, 12.136], [9.47, 0.131, 0.086], [13.136, 5.837, 2.845], [12.04, 4.776, 11.886], [0.347, 8.166, 9.501], [5.329, 4.308, 1.051], [8.869, 3.624, 3.999], [8.0, 13.095, 1.768], [6.026, 13.353, 5.051], [2.534, 5.049, 4.226], [11.169, 12.115, 12.207], [7.237, 3.584, 9.972], [7.103, 0.157, 9.214], [8.2, 14.334, 12.081], [7.273, 12.149, 8.157], [12.788, 2.619, 0.751], [3.394, 1.448, 2.879], [4.851, 0.245, 14.545], [4.889, 10.9, 0.156], [3.383, 7.045, 1.776], [4.149, 7.105, 6.471], [1.333, 12.833, 1.215], [11.084, 4.604, 0.02], [2.284, 14.257, 13.604], [7.739, 6.161, 14.573], [3.811, 10.014, 3.388], [14.062, 5.754, 6.721], [7.437, 2.353, 0.426], [13.169, 0.3, 12.124], [1.817, 10.258, 14.395], [9.541, 7.996, 13.224], [14.327, 7.093, 0.28], [13.239, 4.038, 8.925], [1.778, 7.594, 12.896], [14.321, 7.731, 4.405], [3.228, 3.222, 12.459], [5.334, 1.413, 12.112], [1.062, 3.562, 10.189], [9.402, 3.42, 8.2], [0.516, 3.835, 2.609], [13.428, 9.222, 11.496], [7.899, 10.504, 10.313], [5.542, 1.257, 6.027], [9.549, 2.146, 12.133], [10.915, 10.699, 8.529], [5.332, 8.874, 12.975], [9.799, 6.382, 11.068], [2.754, 9.404, 5.948], [7.729, 11.196, 14.433]]}}, "structure_relaxed_by_dft": {"cubic_cell_side_angstrom": 14.794, "positions_angstrom": {"As": [[12.877, 7.371, 8.382], [13.193, 11.936, 14.308], [9.602, 10.492, 3.051], [7.579, 8.111, 2.007], [5.282, 3.218, 3.344], [0.767, 8.687, 1.618], [13.185, 11.428, 10.666], [11.786, 1.573, 10.505], [4.42, 6.128, 9.789], [7.189, 1.712, 2.801], [1.37, 5.29, 0.375], [6.486, 8.31, 7.797], [3.074, 1.014, 5.254], [10.098, 8.122, 2.453]], "S": [[10.995, 14.672, 9.243], [11.525, 11.132, 4.069], [1.075, 12.379, 6.44], [12.272, 13.201, 1.173], [12.582, 13.644, 6.424], [3.914, 13.541, 8.187], [6.332, 7.35, 9.868], [7.944, 6.712, 7.012], [12.749, 10.084, 0.822], [11.865, 2.349, 5.926], [4.87, 12.586, 11.497], [14.625, 11.688, 3.487], [4.427, 10.149, 9.406], [11.102, 0.285, 3.535], [10.232, 7.047, 4.424], [1.594, 12.201, 10.007], [14.641, 0.583, 4.633], [9.112, 0.196, 6.243], [0.627, 0.331, 8.107], [6.904, 6.759, 3.684]], "Si": [[3.714, 12.13, 9.771], [1.792, 13.346, 8.212], [8.288, 7.577, 5.1], [9.394, 0.924, 8.25], [10.122, 1.603, 4.937], [12.562, 0.494, 5.069], [14.645, 14.105, 6.375], [12.805, 11.536, 2.441], [5.676, 10.636, 11.081]], "Te": [[5.132, 3.859, 8.574], [14.592, 2.648, 12.623], [2.321, 3.355, 6.253], [12.694, 9.52, 6.892], [3.811, 12.798, 3.393], [8.203, 10.111, 5.232], [5.133, 5.533, 12.292], [9.416, 0.24, 0.158], [13.182, 5.699, 3.318], [11.882, 4.942, 12.321], [0.262, 7.724, 9.746], [5.37, 4.556, 1.066], [8.83, 3.463, 3.909], [7.877, 13.347, 1.759], [6.222, 13.244, 5.05], [2.704, 5.23, 4.22], [11.291, 11.969, 12.416], [7.387, 3.44, 10.153], [7.23, 0.172, 9.378], [8.378, 14.534, 12.303], [7.54, 12.35, 8.328], [13.032, 2.732, 0.927], [3.366, 1.498, 2.678], [4.766, 0.319, 14.384], [5.037, 11.133, 0.191], [2.932, 7.086, 1.492], [4.356, 7.234, 6.606], [1.092, 13.185, 1.812], [11.056, 4.482, 0.216], [2.181, 14.082, 13.866], [7.813, 6.42, 14.786], [3.821, 10.025, 3.617], [14.641, 5.802, 7.158], [7.292, 2.402, 0.249], [13.517, 0.191, 11.951], [1.911, 11.219, 14.459], [9.443, 8.397, 13.442], [14.273, 7.014, 0.064], [13.508, 3.847, 8.767], [2.238, 9.213, 12.426], [14.541, 7.939, 3.996], [3.252, 3.571, 12.641], [4.698, 1.394, 11.838], [1.07, 3.701, 10.351], [9.531, 3.443, 8.37], [0.499, 3.997, 2.682], [14.063, 9.253, 11.952], [8.124, 10.718, 10.502], [5.648, 1.083, 5.793], [9.822, 2.127, 12.217], [11.363, 10.264, 9.161], [5.204, 9.103, 13.087], [9.759, 6.492, 11.481], [2.776, 9.403, 6.152], [7.915, 11.348, 14.609]]}}, "structure_as_vasp_had_left_it": {"cubic_cell_side_angstrom": 14.748, "positions_angstrom": {"As": [[12.978, 7.429, 8.418], [13.056, 11.752, 14.084], [9.731, 10.399, 2.987], [7.671, 8.045, 2.036], [5.362, 3.158, 3.409], [1.359, 9.021, 2.089], [12.671, 11.422, 10.35], [11.734, 1.535, 10.438], [4.281, 6.026, 9.696], [7.333, 1.699, 2.914], [1.743, 5.755, 0.039], [6.315, 8.297, 7.782], [3.053, 1.063, 5.484], [10.199, 7.982, 2.55]], "S": [[10.974, 14.551, 9.196], [11.628, 11.093, 4.002], [1.148, 12.345, 6.412], [12.355, 13.129, 1.042], [12.579, 13.563, 6.282], [3.828, 13.496, 8.326], [6.152, 7.304, 9.832], [7.882, 6.782, 7.063], [12.517, 9.998, 0.729], [11.942, 2.299, 5.926], [4.753, 12.522, 11.606], [0.007, 11.537, 3.169], [4.175, 10.07, 9.579], [11.126, 0.36, 3.456], [10.257, 7.006, 4.578], [1.428, 12.195, 10.061], [14.696, 0.531, 4.54], [9.144, 0.128, 6.174], [0.531, 0.306, 8.08], [6.941, 6.737, 3.724]], "Si": [[3.559, 12.088, 9.904], [1.714, 13.298, 8.253], [8.3, 7.595, 5.145], [9.379, 0.836, 8.191], [10.174, 1.6, 4.953], [12.61, 0.489, 4.971], [14.634, 14.033, 6.3], [12.85, 11.452, 2.307], [5.525, 10.564, 11.181]], "Te": [[5.098, 3.793, 8.464], [14.402, 2.747, 12.593], [2.259, 3.402, 6.377], [13.067, 9.649, 7.029], [3.704, 13.089, 3.205], [8.256, 10.137, 5.156], [4.945, 5.453, 12.226], [9.527, 0.213, 0.125], [13.273, 5.976, 2.751], [11.792, 4.918, 11.942], [0.187, 7.797, 10.174], [5.389, 4.451, 1.114], [8.851, 3.515, 4.086], [8.013, 13.321, 1.832], [6.015, 13.266, 5.021], [2.567, 5.083, 4.143], [11.007, 11.937, 12.353], [7.364, 3.427, 10.074], [7.194, 0.115, 9.317], [8.317, 14.478, 12.276], [7.34, 12.219, 8.291], [12.854, 2.727, 0.727], [3.382, 1.429, 2.849], [4.901, 0.349, 14.627], [4.996, 11.071, 0.274], [3.262, 7.143, 1.706], [4.24, 7.136, 6.552], [1.231, 13.131, 1.259], [11.102, 4.694, 14.726], [2.325, 14.493, 13.738], [7.835, 6.371, 0.004], [3.608, 10.013, 3.619], [14.348, 5.785, 6.922], [7.507, 2.407, 0.404], [13.475, 0.215, 11.918], [1.97, 10.714, 14.507], [9.465, 8.307, 13.389], [14.415, 7.327, 0.107], [13.398, 3.955, 8.808], [1.83, 7.966, 13.103], [14.587, 7.852, 4.204], [3.248, 3.319, 12.54], [5.299, 1.464, 12.122], [1.1, 3.671, 10.3], [9.562, 3.362, 8.327], [0.5, 3.958, 2.393], [13.046, 9.187, 11.655], [7.949, 10.576, 10.45], [5.637, 1.123, 5.949], [9.787, 2.145, 12.172], [10.971, 10.714, 8.423], [5.345, 9.037, 13.173], [9.568, 6.493, 11.333], [2.694, 9.359, 6.179], [7.884, 11.332, 14.667]]}}, "notes_on_the_results": {"why_null": "Values of youngs_modulus_gpa, bulk_modulus_gpa and shear_modulus_gpa that aren't known to be sound are left out."}, "run_times": ["melt and quench on a learned NEP in LAMMPS, and an anneal on PET-MAD-S 1.6, 6 runs (98 to 102 atoms): 659 to 704 s each on 4 vCPUs (Intel Xeon).", "r²SCAN+rVV10 relaxation in our DFT code, 6 runs (98 to 102 atoms): 81 to 413 s each on 8 vCPUs (AMD EPYC).", "r²SCAN optical spectrum and HSE06 levels in our DFT code, 6 runs (98 to 102 atoms): 97 to 169 s each on 16 vCPUs (AMD EPYC, Intel Xeon)."]}